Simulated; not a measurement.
{"formula": "MnCr3P6Te2O24", "space_group": "P1", "property": "relaxed structure and formation energy", "method": {"name": "r²SCAN+U (U = 1.7 eV on Mn and 1 eV on Cr)", "program": "dft", "known_error": "On oxides and halides with a U in our tests, it missed measured formation enthalpies by 0.03 eV per atom and volumes by 1% on average. Its competing phases and elements may have used any of our builds. Put on one zero, their energies agreed within 0.13 meV per atom in nine of ten, but about one magnetic run in fifty ended in another state."}, "notes": ["A learned potential took the relaxation's first steps, and DFT finished it. No distortion of lower symmetry was looked for, except any that an order of spins or orbitals brings, so the crystal may be unstable against one.", "The values with spin–orbit coupling rest on a further run, with no atom moved and the spins started along c. All the others leave it out.", "The hull is built from a list of measured and predicted phases of these elements, in the same method. Most of those were relaxed by a learned potential and then loosely by DFT, which in a few left the potential's cell as it was.", "The energies of the metals with a U, and of O₂, F₂ and Cl₂, each have a shift that is fitted to measured formation enthalpies.", "A label such as Cr1 counts that element's sites, in the structure's order.", "In our tests on oxides, the gap in r²SCAN with a U missed measured ones by 0.5 eV on average, and was about as often too wide as too narrow.", "With spin–orbit coupling a gap in r²SCAN+U is usually too narrow, so it needn't be nearer the real one than the gap without.", "r²SCAN+U can choose the wrong magnetic order, or give one to a crystal that really has none."], "caution": "Some of these results are doubtful; see the notes after them.", "values": {"formation_energy_eV_per_atom": -2.16, "energy_above_hull_meV_per_atom": 95, "band_gap_eV": 0.89, "gap_is_direct": true, "least_direct_gap_eV": 0.89, "density_g_per_cm3": 3.8, "volume_Å3_per_atom": 12.58, "magnetic_order": "ferrimagnetic", "kind_of_order_is_decided_in_this_method": false, "net_moment_μB_per_formula_unit": 7.0, "formation_energy_with_spin_orbit_eV_per_atom": -2.158, "band_gap_with_spin_orbit_eV": 0.77, "dimensions_of_bonding": 3, "is_polar": true, "nearest_neighbours_Å": {"P–O": 1.49, "Cr–O": 1.89, "Mn–O": 1.97, "Te–O": 1.97}, "neighbours": {"Mn": "6 O (3 at 1.97 to 2.01 and 3 at 2.31 to 2.40 Å) [MnO₆ octahedron, uneven bonds, angles 65 to 119°]", "Cr1 and Cr3": "6 O at 1.92 to 2.07 Å [CrO₆ octahedron, angles 80 to 98°]", "Cr2": "6 O at 1.89 to 2.02 Å [CrO₆ octahedron, angles 76 to 104°]", "P1, P2, P3, P4, P5 and P6": "4 O at 1.49 to 1.63 Å", "Te1": "4 O (2 at 2.08 to 2.10 and 2 at 2.48 to 2.52 Å, the nearest two 73° apart)", "Te2": "3 O (2 at 1.97 and 1 at 1.99 Å) [TeO₃ trigonal pyramid]", "O1, O2, O5, O7, O9, O10, O13, O14, O15, O16, O17, O18, O20, O22 and O24": "1 P at 1.50 to 1.55 Å and 1 Cr at 1.89 to 2.04 Å (P–O–Cr 131 to 162°)", "O3, O6 and O21": "1 P at 1.49 to 1.51 Å and 1 Mn at 1.97 to 2.01 Å (P–O–Mn 123 to 142°)", "O4, O19 and O23": "1 P at 1.63 Å, 1 Te at 1.97 to 1.99 Å (P–O–Te 134 to 142°) and 1 Mn at 2.31 to 2.40 Å", "O8 and O12": "1 P at 1.62 to 1.63 Å, 1 Cr at 2.02 Å and 1 Te at 2.08 to 2.10 Å", "O11": "1 P at 1.55 Å, 1 Cr at 2.07 Å (P–O–Cr 134°) and 1 Te at 2.48 Å"}, "lowest_mixture_of_other_formulas": [{"formula": "CrPO4", "space_group": "Imma", "share_of_atoms": 0.458, "formation_energy_eV_per_atom": -2.47, "structure_is_from": "the Materials Project"}, {"formula": "P2Te2O9", "space_group": "Cc", "share_of_atoms": 0.316, "formation_energy_eV_per_atom": -1.856, "structure_is_from": "the Materials Project"}, {"formula": "Mn2P2O7", "space_group": "C2/m", "share_of_atoms": 0.153, "formation_energy_eV_per_atom": -2.459}, {"formula": "Cr2P4O13", "space_group": "P2_1/c", "share_of_atoms": 0.066, "formation_energy_eV_per_atom": -2.445, "structure_is_from": "the Materials Project"}, {"formula": "Te", "share_of_atoms": 0.007}], "energy_above_that_mixture_meV_per_atom": 95}, "structure": {"cell": {"a": 8.463, "b": 8.497, "c": 8.674, "alpha": 61.34, "beta": 61.86, "gamma": 60.42}, "sites": [["Mn", "1a", 0, 0, 0], ["Cr", "1a", 0.2022, 0.1815, 0.4405], ["Cr", "1a", 0.4971, 0.4735, 0.5397], ["Cr", "1a", 0.7137, 0.6796, 0.9189], ["P", "1a", 0.1033, 0.7712, 0.7533], ["P", "1a", 0.3056, 0.5738, 0.25], ["P", "1a", 0.4091, 0.0682, 0.7367], ["P", "1a", 0.5849, 0.8713, 0.2386], ["P", "1a", 0.8086, 0.3757, 0.7366], ["P", "1a", 0.8716, 0.2917, 0.2515], ["Te", "1a", 0.345, 0.3372, 0.9645], ["Te", "1a", 0.8686, 0.846, 0.4333], ["O", "1a", 0.012, 0.3276, 0.6037], ["O", "1a", 0.0223, 0.2835, 0.305], ["O", "1a", 0.0532, 0.7726, 0.943], ["O", "1a", 0.0958, 0.7381, 0.2473], ["O", "1a", 0.1449, 0.9416, 0.592], ["O", "1a", 0.2564, 0.0166, 0.9102], ["O", "1a", 0.291, 0.4034, 0.2423], ["O", "1a", 0.3012, 0.5876, 0.7427], ["O", "1a", 0.3052, 0.5462, 0.4357], ["O", "1a", 0.3901, 0.112, 0.5539], ["O", "1a", 0.4053, 0.0548, 0.2394], ["O", "1a", 0.4071, 0.257, 0.7425], ["O", "1a", 0.4595, 0.6378, 0.0833], ["O", "1a", 0.5541, 0.703, 0.4058], ["O", "1a", 0.6103, 0.9228, 0.7364], ["O", "1a", 0.6646, 0.8416, 0.0554], ["O", "1a", 0.6681, 0.3715, 0.6752], ["O", "1a", 0.6746, 0.3157, 0.3906], ["O", "1a", 0.74, 0.9145, 0.2589], ["O", "1a", 0.7484, 0.5814, 0.7342], ["O", "1a", 0.7898, 0.2378, 0.9316], ["O", "1a", 0.8713, 0.4327, 0.0599], ["O", "1a", 0.9364, 0.0771, 0.2498], ["O", "1a", 0.9596, 0.725, 0.7359]], "relaxed_in": "r²SCAN+U (U = 1.7 eV on Mn and 1 eV on Cr)", "before_relaxation": {"source": "a calculated one from the Materials Project", "space_group": "R3", "cell": {"a": 8.681, "c": 21.924}, "sites": [["Mn", "3a", 0, 0, 0], ["Cr", "3a", 0, 0, 0.197], ["Cr", "3a", 0, 0, 0.4919], ["Cr", "3a", 0, 0, 0.7], ["P", "9b", 0.0375, 0.3698, 0.7622], ["P", "9b", 0.0474, 0.67, 0.2596], ["Te", "3a", 0, 0, 0.3476], ["Te", "3a", 0, 0, 0.8537], ["O", "9b", 0.0012, 0.8056, 0.5349], ["O", "9b", 0.011, 0.2208, 0.0352], ["O", "9b", 0.0117, 0.1763, 0.7654], ["O", "9b", 0.0202, 0.836, 0.2613], ["O", "9b", 0.1349, 0.667, 0.3191], ["O", "9b", 0.141, 0.4638, 0.8195], ["O", "9b", 0.1667, 0.4914, 0.0968], ["O", "9b", 0.1678, 0.6837, 0.5879]]}}, "notes_on_the_results": {"notes": ["The crystal's relaxation began in space group R3 with 36 atoms in the primitive cell, and didn't keep that symmetry.", "Through its 6 O, Mn shares a face with 1 Te, and corners with 6 P. Through their 6 O, Cr1 and Cr2 each share an edge with 1 Te, and corners with 6 P. Through its 6 O, Cr3 shares corners with 6 P. Through their 4 O, P1, P3 and P6 each share corners with 1 Mn, 3 Cr and 1 Te. Through their 4 O, P2 and P4 each share corners with 1 Mn, 3 Cr and 2 Te. Through its 4 O, P5 shares corners with 1 Mn and 3 Cr. Through its 4 O, Te1 shares edges with 2 Cr, and corners with 4 P. Through its 3 O, Te2 shares a face with 1 Mn, and corners with 3 P.", "The formation energy is relative to Mn's fitted energy, Cr's fitted energy, black P (measured enthalpies usually start from red P or else from white P, which lies higher), trigonal Te and O₂'s fitted energy.", "No other structure of this formula was found to lie lower.", "The magnetic order is undecided, since the orders that were compared may have ended in different structures or states.", "Occupations of the d shells' natural orbitals, out of 1 for each spin, with U = 1 eV on Cr and 1.7 eV on Mn: Mn, majority 1.00 × 2, 0.99, 0.98 × 2 and minority 0.08 × 2, 0.04, 0.03 × 2; Cr1, majority 0.98, 0.97 × 2, 0.28, 0.26 and minority 0.22, 0.21, 0.09, 0.08 × 2; Cr2, majority 0.98, 0.97, 0.96, 0.29, 0.27 and minority 0.24, 0.22, 0.10, 0.09 × 2; Cr3, majority 0.98, 0.97 × 2, 0.28, 0.26 and minority 0.22, 0.20, 0.08 × 2, 0.07.", "The band gap is direct, at the zone-boundary point k = (0.5, 0, 0). Both edges of the gap belong to the majority spin. Here k is in the reciprocal axes of the conventional cell.", "Its band edges weren't searched for again with spin–orbit coupling, so its gap with that may be too wide."]}, "run_times": {"relaxation_and_ground_state": ["The learned potential PET-OMat, first guess at the structure, which DFT may not use (36 atoms): 9 s on 4 vCPUs (Intel Xeon).", "r²SCAN+U single point, 64 runs (spin-polarised): from 15 s (36 atoms, 3×3×3 k-mesh) to 6.2 min (72 atoms, 32 k-points, light settings) on 16 vCPUs, summing to 1.8 h.", "r²SCAN+U search for the lowest filling of the orbitals (36 atoms, 9 k-points, spin-polarised, light settings): 2.9 min on 4 vCPUs (AMD EPYC).", "r²SCAN+U relaxation, 10 runs (spin-polarised): from 2.0 min (36 atoms, 98 k-points, 10 steps) to 10 min (72 atoms, 24 k-points, 18 steps) on 16 vCPUs (AMD EPYC), summing to 50 min.", "r²SCAN+U relaxation, 3 runs (spin-polarised): from 67 s (36 atoms, 48 k-points, 3 steps) to 5.6 min (72 atoms, 24 k-points, 2 steps) on 16 vCPUs (Intel Xeon), summing to 7.8 min.", "r²SCAN+U single point, 25 runs (spin-polarised): from 27 s (36 atoms, 32 k-points, light settings) to 8.7 min (72 atoms, 60 k-points) on 16 vCPUs (Intel Xeon), summing to 43 min.", "r²SCAN+U single point with band energies, 3 runs (36 atoms, 120 k-points, spin-polarised): from 2.1 min (bands at 15 k-points) to 3.9 min (bands at 199 k-points) on 16 vCPUs (Intel Xeon), summing to 8.7 min.", "r²SCAN+U single point with band energies (36 atoms, 3×3×3 k-mesh, bands at 21 k-points, spin-polarised): 4.6 min on 4 vCPUs (Intel Xeon).", "r²SCAN+U+SOC single point with band energies (36 atoms, 3×3×3 k-mesh, bands at 21 k-points): 12 min on 16 vCPUs (Intel Xeon).", "Together these used 61 vCPU-hours."]}}